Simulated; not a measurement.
{"formula": "MgNiPt4Ga2", "space_group": "P4/mmm", "property": "electric field gradients and quadrupole couplings", "method": {"name": "r²SCAN", "program": "our DFT code", "known_error": "These runs use our DFT code's usual PAW data, as the ground state did."}, "notes": ["The gradients are for atoms at rest. Vzz is the tensor's principal value of largest size. A coupling is the size of eQVzz/h, for the isotope's tabulated quadrupole moment Q (Stone, IAEA, INDC(NDS)-0833, 2021). A site's number counts its element's sites in the structure's order.", "Spin–orbit coupling is left out, which can move the gradients at and beside Pt. In our tests it moved some heavy elements' by next to nothing, and Bi's in Bi₂Se₃ by over half.", "We haven't compared a gradient at Pt with measurement, so the known error doesn't cover it.", "The gradients are those of the magnetic state, whose order, uneven filling of the orbitals or slight distortion can give a site a gradient or an asymmetry that the structure's symmetry forbids. Where it makes a site's atoms differ, the largest is given. An NQR line leaves out the hyperfine field of that order, which would split it."], "caution": "Some of these results are doubtful; see the notes after them.", "values": {"sites": {"Mg": {"Vzz_1e21_V_per_m2": -0.76, "asymmetry": 0.0, "isotope": "25Mg", "quadrupole_coupling_size_MHz": 3.63, "highest_NQR_line_MHz": 1.09}, "Ni": {"Vzz_1e21_V_per_m2": -1.98, "asymmetry": 0.0, "isotope": "61Ni", "quadrupole_coupling_size_MHz": 7.77, "highest_NQR_line_MHz": 3.88}, "Pt": {"Vzz_1e21_V_per_m2": 15.2, "asymmetry": 0.63, "Vzz_axis": "along c"}, "Ga1": {"Vzz_1e21_V_per_m2": -1.14, "asymmetry": 0.0, "isotope": "69Ga", "quadrupole_coupling_size_MHz": 4.73, "highest_NQR_line_MHz": 2.36}, "Ga2": {"Vzz_1e21_V_per_m2": -2.03, "asymmetry": 0.0, "isotope": "69Ga", "quadrupole_coupling_size_MHz": 8.38, "highest_NQR_line_MHz": 4.19}}}, "structure": {"cell": {"a": 4.015, "c": 7.065}, "sites": [["Mg", "1a", 0, 0, 0], ["Ni", "1d", 0.5, 0.5, 0.5], ["Pt", "4i", 0, 0.5, 0.2562], ["Ga", "1b", 0, 0, 0.5], ["Ga", "1c", 0.5, 0.5, 0]], "relaxed_in": "r²SCAN", "starting_structure": "a calculated one from the Open Quantum Materials Database"}, "ground_state": {"method": "r²SCAN", "program": "our DFT code", "energy_above_hull_meV_per_atom": 17, "magnetic_order": "antiferromagnetic", "kind_of_order_is_decided_in_this_method": false}, "notes_on_the_results": {"notes": ["By Löwdin's projections in our DFT code, Pt's d orbitals hold 9.11 electrons, and dxy + dx²−y² − (dxz + dyz)/2 − dz² is −0.04, with z along the axis of Vzz. These counts move charge from anions to cations, so they compare only between sites with like neighbours, and to about 0.03 electron. A positive imbalance makes Vzz more positive, but uneven p orbitals, which aren't counted, often outweigh it.", "The gradient at Pt is what is left of large parts that cancel.", "The gradient at Ni is less sure than the known error says. In our repeats of gradients over 0.3 × 10²¹ V/m² that passed our other checks, our DFT code's and VASP's sizes differed by over a quarter at 17 of 48 sites of Ni, against 4% of the sites of most other elements.", "At Mg, Ni, Ga1 and Ga2, a coarser mesh of k-points may change the gradient by up to a quarter, or by 0.04 × 10²¹ V/m² where it is small.", "The remaining notes are on the crystal's structure and ground state.", "The magnetic order is undecided, since the lowest states are too close to rank with confidence. Only some starts reach its moments, and DFT often gives such a metal moments that the real one lacks, so this one's may not be real."]}, "run_times": {"this_property": ["Our DFT code, r²SCAN single point with electric field gradients (16 atoms, 768 k-points, spin-polarised): 2.6 min on 16 vCPUs (Intel Xeon).", "Our DFT code, r²SCAN single point with electric field gradients on a coarser k-mesh as a check (16 atoms, 360 k-points, spin-polarised): 1.8 min on 4 vCPUs (Intel Xeon).", "Our DFT code, r²SCAN single point (16 atoms, 360 k-points, spin-polarised): 60 s on 16 vCPUs (AMD EPYC).", "Together these used 65 vCPU-minutes."]}}